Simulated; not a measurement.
{"material": "amorphous Hf₀.₆Sc₀.₄O₁.₈ on Si", "family": "amorphous insulators on silicon, germanium and other cubic channels", "design": {"channel": "Si", "host": "Hf", "guest": "Sc", "share": 0.4, "nitrogen": 0}, "what": "one periodic stack of amorphous Hf₀.₆Sc₀.₄O₁.₈ and Si(001), with two interfaces", "formula": "Hf24Sc16O88Si88", "method": "A stack is periodic, with two abrupt interfaces on Si(001), and has no native oxide, interlayer, hydrogen or fixed charge. The insulator has just enough extra anions to take the electrons of the faces' cut bonds. The insulator was melted and quenched between the faces by the learned potential PET-MAD, with every mass set to 25 u, under restraints that keep the channel whole, its back bonds free of anions, the anions apart and the film unpolarised. Then r²SCAN relaxed it for up to about eight steps at one k-point, with the channel's inner planes held, and lined up the two sides by the potentials at their atoms. The insulator's edges are medians over 6 cells of the glass alone, which PET-MAD quenched and r²SCAN relaxed. They are from PBE0 with 1/ε∞ of exact exchange, in one snapshot of PET-MAD's zero-point and 300 K vibrations. The channel's edges are HSE06's at r²SCAN's lattice, with the valence edge raised as spin–orbit coupling raises r²SCAN's. The code is our DFT code, but for the channel's lattice and spin–orbit shift and the glass's ε∞, which are VASP's.", "check_against_measurements": {"summary": "This method failed its check, against internal photoemission from one group on 12 channels and photoemission from seven groups on silicon. Between channels, a change in the insulator's conduction edge over the channel's valence edge was 0.68 eV off (root mean square), where 0.5 was allowed and predicting no change gives 0.70. A change of insulator was 0.69 eV off for electrons, against 0.64, and 0.87 for holes, against 0.92. Without silica, both were about twice as far off as predicting no change. Against internal photoemission, the conduction edges of insulators other than silica lay 0.5 eV too low on silicon, on average, and 0.5 eV too high on germanium. Barriers for holes were 0.7 eV too high on average, and Al₂O₃'s and HfO₂'s on silicon 0.9 to 2.3 eV too high. Nine of the alloy channels weren't compared, SiGe among them. The channel's gap, which the barrier for electrons subtracts, is unchecked, as are the density, the permittivity and the bonds.", "properties": {}}, "caveats": ["The potential feels no long-range field, and it sets where the ions near the interface end up, and so the interface's dipole. Melting eight pairs again in r²SCAN moved their mean barriers by up to 0.7 eV, and the standard errors leave that out.", "A stack has a gap if r²SCAN gives it over 0.3 eV at its one k-point. The others are averaged in, and the mean is unsound if they are the majority.", "By our own rule, a cell is partly crystallised if its cations' strongest Bragg peak is over half a perfect crystal's. Glassy ones have 0.15 to 0.4 of it, and some lie between.", "The hybrid's gaps of these glasses can miss those of real films by about 2 eV either way. Silica's is 9.9 eV against a measured 8.9 (Afanas'ev and Stesmans, 2000)."], "against_photoemission": "This very pair wasn't compared. In the check's HfO₂ on Si, the insulator's conduction edge over the channel's valence edge is 0.65 eV below the median of 3 series of measurements (whose values span 0.1 eV), and the barrier for holes is 1.12 eV above the median of 6 series of measurements (whose values span 0.6 eV). In the check's Hf₀.₇Si₀.₃O₂ on Si, the insulator's conduction edge over the channel's valence edge is 0.37 eV below the median of 2 series of measurements (whose values span 0.5 eV), and the barrier for holes is 1.20 eV above the median of 2 series of measurements (whose values span 0.6 eV). In the check's Hf₀.₉Si₀.₁O₂ on Si, the insulator's conduction edge over the channel's valence edge is 0.25 eV below one group's measured value, and the barrier for holes is 0.63 eV above one group's measured value. This design may miss by another amount.", "this_stack": {"electron_barrier_ev": 1.627, "hole_barrier_ev": 3.329, "r2scan_gap_at_one_k_point_ev": 1.291}, "mean_of_all_stacks": {"electron_barrier_ev": 1.491, "hole_barrier_ev": 3.466, "percent_with_a_gap": 100.0}, "partly_crystallised": false, "strongest_bragg_peak_of_the_cations": 0.343, "mean_atom_of_the_channel_faces": {"bonds_to_insulator_anions": 2.0, "bonds_to_insulator_cations": 0.0, "bonds_along_the_face": 0.0, "share_with_under_four_bonds": 0.0}, "largest_force_left_ev_angstrom": 0.08, "quench_ps": 14.1, "structure_from_learned_potential": {"lattice_angstrom": [[10.88, 0.0, 0.0], [0.0, 10.88, 0.0], [0.0, 0.0, 29.508]], "sites_fractional": [["Si", 0.0166, 0.0179, 0.4616], ["Si", 0.2302, 0.2229, 0.4583], ["Si", 0.025, 0.5227, 0.4671], ["Si", 0.2321, 0.7352, 0.4648], ["Si", 0.5196, 0.0246, 0.466], ["Si", 0.7332, 0.2265, 0.4583], ["Si", 0.5331, 0.5307, 0.4576], ["Si", 0.7438, 0.737, 0.4611], ["Si", 0.1228, 0.3756, 0.4179], ["Si", 0.3765, 0.1184, 0.415], ["Si", 0.1253, 0.8734, 0.4169], ["Si", 0.3765, 0.6314, 0.4168], ["Si", 0.6287, 0.3751, 0.4144], ["Si", 0.8738, 0.1193, 0.4137], ["Si", 0.6246, 0.8775, 0.4184], ["Si", 0.8799, 0.6205, 0.4168], ["Si", 0.999, 0.2519, 0.3697], ["Si", 0.2499, 0.9964, 0.3691], ["Si", 0.999, 0.7504, 0.3699], ["Si", 0.2518, 0.4992, 0.3708], ["Si", 0.4974, 0.2513, 0.3693], ["Si", 0.7489, 0.995, 0.3688], ["Si", 0.5006, 0.7547, 0.3699], ["Si", 0.754, 0.4999, 0.3689], ["Si", 0.125, 0.125, 0.3226], ["Si", 0.375, 0.375, 0.3226], ["Si", 0.125, 0.625, 0.3226], ["Si", 0.375, 0.875, 0.3226], ["Si", 0.625, 0.125, 0.3226], ["Si", 0.875, 0.375, 0.3226], ["Si", 0.625, 0.625, 0.3226], ["Si", 0.875, 0.875, 0.3226], ["Si", 0.0, 0.0, 0.2765], ["Si", 0.25, 0.25, 0.2765], ["Si", 0.0, 0.5, 0.2765], ["Si", 0.25, 0.75, 0.2765], ["Si", 0.5, 0.0, 0.2765], ["Si", 0.75, 0.25, 0.2765], ["Si", 0.5, 0.5, 0.2765], ["Si", 0.75, 0.75, 0.2765], ["Si", 0.125, 0.375, 0.2304], ["Si", 0.375, 0.125, 0.2304], ["Si", 0.125, 0.875, 0.2304], ["Si", 0.375, 0.625, 0.2304], ["Si", 0.625, 0.375, 0.2304], ["Si", 0.875, 0.125, 0.2304], ["Si", 0.625, 0.875, 0.2304], ["Si", 0.875, 0.625, 0.2304], ["Si", 0.0, 0.25, 0.1843], ["Si", 0.25, 0.0, 0.1843], ["Si", 0.0, 0.75, 0.1843], ["Si", 0.25, 0.5, 0.1843], ["Si", 0.5, 0.25, 0.1843], ["Si", 0.75, 0.0, 0.1843], ["Si", 0.5, 0.75, 0.1843], ["Si", 0.75, 0.5, 0.1843], ["Si", 0.125, 0.125, 0.1383], ["Si", 0.375, 0.375, 0.1383], ["Si", 0.125, 0.625, 0.1383], ["Si", 0.375, 0.875, 0.1383], ["Si", 0.625, 0.125, 0.1383], ["Si", 0.875, 0.375, 0.1383], ["Si", 0.625, 0.625, 0.1383], ["Si", 0.875, 0.875, 0.1383], ["Si", 0.9999, 0.9997, 0.0904], ["Si", 0.2509, 0.2489, 0.0916], ["Si", 0.999, 0.5001, 0.0909], ["Si", 0.2527, 0.747, 0.0918], ["Si", 0.5088, 0.9949, 0.0919], ["Si", 0.7526, 0.2483, 0.0915], ["Si", 0.5005, 0.5017, 0.0906], ["Si", 0.7476, 0.7506, 0.0878], ["Si", 0.1266, 0.3733, 0.0452], ["Si", 0.3883, 0.1279, 0.049], ["Si", 0.1273, 0.8714, 0.046], ["Si", 0.373, 0.6208, 0.0426], ["Si", 0.6289, 0.3771, 0.0459], ["Si", 0.8793, 0.1274, 0.0426], ["Si", 0.6216, 0.8723, 0.0376], ["Si", 0.8736, 0.6231, 0.0419], ["Si", 0.9884, 0.2728, 0.9961], ["Si", 0.2822, 0.982, 0.0075], ["Si", 0.0261, 0.7238, 0.9992], ["Si", 0.2299, 0.5109, 0.9965], ["Si", 0.5187, 0.2432, 0.9985], ["Si", 0.7272, 0.033, 0.9967], ["Si", 0.4652, 0.7628, 0.992], ["Si", 0.7713, 0.4718, 0.9965], ["Sc", 0.1547, 0.5583, 0.7074], ["O", 0.0161, 0.9764, 0.5999], ["Sc", 0.2163, 0.3289, 0.7819], ["O", 0.6627, 0.8321, 0.7692], ["O", 0.962, 0.9597, 0.6954], ["O", 0.1234, 0.1234, 0.4801], ["Sc", 0.0896, 0.5666, 0.5757], ["Sc", 0.7857, 0.1223, 0.6441], ["O", 0.0506, 0.4751, 0.8343], ["O", 0.6208, 0.137, 0.9878], ["O", 0.8707, 0.3465, 0.7705], ["O", 0.704, 0.4543, 0.5673], ["O", 0.393, 0.1263, 0.7017], ["O", 0.8762, 0.6379, 0.7774], ["O", 0.3514, 0.7362, 0.8358], ["Hf", 0.3653, 0.7939, 0.6667], ["O", 0.8185, 0.0951, 0.7443], ["O", 0.7875, 0.7742, 0.6741], ["Sc", 0.8543, 0.6151, 0.6434], ["O", 0.4806, 0.966, 0.8886], ["O", 0.7006, 0.7663, 0.9402], ["Hf", 0.3664, 0.373, 0.8977], ["O", 0.3971, 0.3289, 0.7702], ["O", 0.4725, 0.7092, 0.9391], ["O", 0.7054, 0.3836, 0.8316], ["O", 0.5228, 0.4915, 0.8801], ["O", 0.455, 0.2618, 0.5973], ["Hf", 0.0768, 0.8625, 0.6498], ["Sc", 0.3218, 0.4489, 0.6341], ["Sc", 0.5241, 0.4344, 0.8086], ["O", 0.501, 0.2675, 0.8597], ["Hf", 0.8761, 0.4846, 0.8169], ["O", 0.7657, 0.0118, 0.9436], ["O", 0.0658, 0.7257, 0.6975], ["Sc", 0.7665, 0.2074, 0.7983], ["Hf", 0.289, 0.0074, 0.7429], ["O", 0.6239, 0.1317, 0.4753], ["O", 0.2952, 0.2679, 0.5038], ["Sc", 0.8616, 0.3534, 0.5558], ["O", 0.7454, 0.2398, 0.5956], ["O", 0.5912, 0.1663, 0.7786], ["O", 0.9811, 0.9816, 0.5143], ["O", 0.262, 0.0464, 0.5767], ["Hf", 0.5185, 0.2519, 0.7247], ["Sc", 0.3453, 0.1354, 0.6324], ["O", 0.3428, 0.6002, 0.6835], ["O", 0.0169, 0.2439, 0.5812], ["O", 0.4605, 0.9774, 0.5128], ["O", 0.8974, 0.8832, 0.7777], ["O", 0.9479, 0.4678, 0.603], ["O", 0.8801, 0.3734, 0.985], ["O", 0.0083, 0.0179, 0.9103], ["O", 0.6629, 0.2473, 0.6771], ["O", 0.8064, 0.2527, 0.8966], ["Hf", 0.6131, 0.3573, 0.6198], ["O", 0.4876, 0.4889, 0.5078], ["O", 0.9894, 0.7278, 0.6033], ["O", 0.3064, 0.4605, 0.839], ["O", 0.1589, 0.385, 0.7238], ["Sc", 0.8816, 0.8546, 0.5625], ["O", 0.5141, 0.7673, 0.5703], ["O", 0.2083, 0.9432, 0.8875], ["Hf", 0.8546, 0.0845, 0.8861], ["O", 0.1725, 0.6298, 0.7723], ["Sc", 0.6525, 0.3414, 0.8987], ["Sc", 0.345, 0.8224, 0.8979], ["O", 0.0349, 0.7396, 0.8352], ["O", 0.943, 0.4896, 0.6886], ["O", 0.9815, 0.7813, 0.9519], ["Hf", 0.6409, 0.8444, 0.6266], ["O", 0.8123, 0.7907, 0.5045], ["O", 0.7038, 0.4915, 0.9462], ["O", 0.4906, 0.3015, 0.9481], ["O", 0.2527, 0.4743, 0.5673], ["O", 0.6204, 0.4141, 0.7445], ["O", 0.6869, 0.0617, 0.8509], ["O", 0.4674, 0.391, 0.6761], ["O", 0.3602, 0.8718, 0.9797], ["O", 0.2582, 0.2341, 0.8762], ["O", 0.6945, 0.5001, 0.6638], ["O", 0.505, 0.6097, 0.7691], ["O", 0.1327, 0.9176, 0.7674], ["Hf", 0.7856, 0.7685, 0.8205], ["O", 0.2768, 0.7946, 0.5121], ["Hf", 0.7769, 0.9108, 0.7204], ["O", 0.2222, 0.2719, 0.6378], ["O", 0.4887, 0.5049, 0.5981], ["Hf", 0.638, 0.6315, 0.9056], ["Hf", 0.5343, 0.5528, 0.7027], ["O", 0.2461, 0.7887, 0.613], ["Hf", 0.4785, 0.7851, 0.7907], ["O", 0.149, 0.514, 0.6409], ["Hf", 0.0461, 0.348, 0.6467], ["Hf", 0.0914, 0.0937, 0.5574], ["Hf", 0.5994, 0.6035, 0.557], ["Hf", 0.3689, 0.8832, 0.5617], ["O", 0.4523, 0.931, 0.6266], ["O", 0.1905, 0.7063, 0.8997], ["O", 0.6092, 0.7678, 0.8512], ["O", 0.2508, 0.0793, 0.9681], ["Sc", 0.6564, 0.9042, 0.9023], ["O", 0.1254, 0.6155, 0.9874], ["O", 0.985, 0.4854, 0.5181], ["O", 0.4115, 0.9866, 0.7956], ["O", 0.1305, 0.629, 0.4789], ["O", 0.734, 0.6988, 0.5919], ["O", 0.6706, 0.9887, 0.6743], ["Sc", 0.8057, 0.3761, 0.7074], ["Hf", 0.0475, 0.8368, 0.8938], ["Hf", 0.0385, 0.7582, 0.7655], ["O", 0.7612, 0.9568, 0.5943], ["O", 0.3763, 0.8318, 0.7343], ["Hf", 0.9956, 0.0543, 0.7628], ["O", 0.7847, 0.6083, 0.8597], ["O", 0.5418, 0.7238, 0.6701], ["Sc", 0.3842, 0.3729, 0.5443], ["O", 0.9325, 0.1211, 0.8228], ["O", 0.8169, 0.2843, 0.4968], ["O", 0.0505, 0.2319, 0.949], ["O", 0.2307, 0.946, 0.6785], ["O", 0.9127, 0.2451, 0.6726], ["Hf", 0.1898, 0.6072, 0.8414], ["O", 0.637, 0.6335, 0.4812], ["Hf", 0.1638, 0.1184, 0.9142], ["O", 0.164, 0.1487, 0.7627], ["O", 0.2772, 0.4552, 0.9483], ["O", 0.8445, 0.881, 0.8696], ["Hf", 0.509, 0.093, 0.8388]]}, "structure_after_r2scan": {"lattice_angstrom": [[10.88, 0.0, 0.0], [0.0, 10.88, 0.0], [0.0, 0.0, 29.508]], "sites_fractional": [["Si", 0.0127, 0.0195, 0.4611], ["Si", 0.2264, 0.2245, 0.4586], ["Si", 0.0217, 0.5238, 0.4669], ["Si", 0.2279, 0.7354, 0.4651], ["Si", 0.5173, 0.0268, 0.4657], ["Si", 0.7305, 0.2265, 0.4588], ["Si", 0.5291, 0.532, 0.4572], ["Si", 0.7402, 0.7384, 0.4609], ["Si", 0.1207, 0.3772, 0.4183], ["Si", 0.3738, 0.1206, 0.4155], ["Si", 0.123, 0.8744, 0.4173], ["Si", 0.3735, 0.6329, 0.4169], ["Si", 0.6271, 0.3763, 0.4151], ["Si", 0.8708, 0.121, 0.4136], ["Si", 0.6223, 0.8793, 0.4186], ["Si", 0.8774, 0.622, 0.4172], ["Si", 0.9986, 0.2516, 0.3696], ["Si", 0.2495, 0.9967, 0.3691], ["Si", 0.9983, 0.75, 0.3697], ["Si", 0.2507, 0.4992, 0.3706], ["Si", 0.4971, 0.2515, 0.3694], ["Si", 0.748, 0.9951, 0.3685], ["Si", 0.5, 0.7547, 0.3698], ["Si", 0.7531, 0.4996, 0.3689], ["Si", 0.125, 0.125, 0.3226], ["Si", 0.375, 0.375, 0.3226], ["Si", 0.125, 0.625, 0.3226], ["Si", 0.375, 0.875, 0.3226], ["Si", 0.625, 0.125, 0.3226], ["Si", 0.875, 0.375, 0.3226], ["Si", 0.625, 0.625, 0.3226], ["Si", 0.875, 0.875, 0.3226], ["Si", 0.0, 0.0, 0.2765], ["Si", 0.25, 0.25, 0.2765], ["Si", 0.0, 0.5, 0.2765], ["Si", 0.25, 0.75, 0.2765], ["Si", 0.5, 0.0, 0.2765], ["Si", 0.75, 0.25, 0.2765], ["Si", 0.5, 0.5, 0.2765], ["Si", 0.75, 0.75, 0.2765], ["Si", 0.125, 0.375, 0.2304], ["Si", 0.375, 0.125, 0.2304], ["Si", 0.125, 0.875, 0.2304], ["Si", 0.375, 0.625, 0.2304], ["Si", 0.625, 0.375, 0.2304], ["Si", 0.875, 0.125, 0.2304], ["Si", 0.625, 0.875, 0.2304], ["Si", 0.875, 0.625, 0.2304], ["Si", 0.0, 0.25, 0.1843], ["Si", 0.25, 0.0, 0.1843], ["Si", 0.0, 0.75, 0.1843], ["Si", 0.25, 0.5, 0.1843], ["Si", 0.5, 0.25, 0.1843], ["Si", 0.75, 0.0, 0.1843], ["Si", 0.5, 0.75, 0.1843], ["Si", 0.75, 0.5, 0.1843], ["Si", 0.125, 0.125, 0.1383], ["Si", 0.375, 0.375, 0.1383], ["Si", 0.125, 0.625, 0.1383], ["Si", 0.375, 0.875, 0.1383], ["Si", 0.625, 0.125, 0.1383], ["Si", 0.875, 0.375, 0.1383], ["Si", 0.625, 0.625, 0.1383], ["Si", 0.875, 0.875, 0.1383], ["Si", 0.9988, 0.0004, 0.0911], ["Si", 0.2501, 0.2497, 0.0922], ["Si", 0.9976, 0.5006, 0.0912], ["Si", 0.2523, 0.747, 0.0926], ["Si", 0.5081, 0.996, 0.0921], ["Si", 0.7517, 0.2485, 0.0918], ["Si", 0.4998, 0.502, 0.0912], ["Si", 0.7465, 0.7515, 0.0883], ["Si", 0.124, 0.3723, 0.0458], ["Si", 0.3864, 0.1293, 0.0497], ["Si", 0.1254, 0.8711, 0.0477], ["Si", 0.3717, 0.6206, 0.0435], ["Si", 0.6265, 0.3772, 0.0466], ["Si", 0.8776, 0.1266, 0.043], ["Si", 0.621, 0.8732, 0.0377], ["Si", 0.8711, 0.6245, 0.0423], ["Si", 0.9836, 0.273, 0.9975], ["Si", 0.2783, 0.9818, 0.0102], ["Si", 0.0247, 0.7263, 0.0009], ["Si", 0.226, 0.5127, 0.9987], ["Si", 0.5176, 0.2426, 0.9997], ["Si", 0.726, 0.0338, 0.9973], ["Si", 0.4622, 0.7646, 0.994], ["Si", 0.7686, 0.4725, 0.9977], ["Sc", 0.1526, 0.5692, 0.7064], ["O", 0.01, 0.9816, 0.5996], ["Sc", 0.2008, 0.3373, 0.7802], ["O", 0.6531, 0.8362, 0.7696], ["O", 0.9523, 0.9669, 0.695], ["O", 0.1176, 0.126, 0.4801], ["Sc", 0.0821, 0.5692, 0.5744], ["Sc", 0.7765, 0.1269, 0.6453], ["O", 0.0467, 0.4747, 0.8309], ["O", 0.6188, 0.1366, 0.988], ["O", 0.8592, 0.3518, 0.7696], ["O", 0.6978, 0.4599, 0.5684], ["O", 0.3825, 0.132, 0.7023], ["O", 0.871, 0.6409, 0.778], ["O", 0.3446, 0.7385, 0.8363], ["Hf", 0.3581, 0.8027, 0.6666], ["O", 0.8047, 0.0982, 0.743], ["O", 0.781, 0.7764, 0.6744], ["Sc", 0.8447, 0.6189, 0.6422], ["O", 0.4739, 0.9675, 0.8891], ["O", 0.6944, 0.7682, 0.9408], ["Hf", 0.3612, 0.376, 0.8995], ["O", 0.3832, 0.3378, 0.77], ["O", 0.4682, 0.7093, 0.9411], ["O", 0.6997, 0.3848, 0.8327], ["O", 0.5171, 0.4949, 0.8815], ["O", 0.4443, 0.2688, 0.5988], ["Hf", 0.0696, 0.8669, 0.6489], ["Sc", 0.3135, 0.4527, 0.6333], ["Sc", 0.5154, 0.4361, 0.8093], ["O", 0.4947, 0.2736, 0.8603], ["Hf", 0.8698, 0.4871, 0.8166], ["O", 0.7655, 0.0119, 0.944], ["O", 0.0601, 0.7329, 0.6982], ["Sc", 0.7536, 0.2102, 0.7964], ["Hf", 0.2787, 0.0134, 0.7434], ["O", 0.6212, 0.1329, 0.4771], ["O", 0.2874, 0.2672, 0.5054], ["Sc", 0.8549, 0.3565, 0.5562], ["O", 0.7371, 0.2454, 0.5972], ["O", 0.5755, 0.1748, 0.7795], ["O", 0.9751, 0.984, 0.5141], ["O", 0.2536, 0.0515, 0.5768], ["Hf", 0.5053, 0.2591, 0.7247], ["Sc", 0.3344, 0.1404, 0.6327], ["O", 0.3359, 0.6077, 0.6834], ["O", 0.0098, 0.2469, 0.5826], ["O", 0.4569, 0.9803, 0.5129], ["O", 0.8883, 0.8863, 0.7772], ["O", 0.9412, 0.4726, 0.603], ["O", 0.8782, 0.376, 0.986], ["O", 0.0049, 0.0226, 0.9023], ["O", 0.6519, 0.2526, 0.678], ["O", 0.8001, 0.2556, 0.901], ["Hf", 0.6045, 0.3636, 0.6202], ["O", 0.4814, 0.4915, 0.5076], ["O", 0.9811, 0.7326, 0.6032], ["O", 0.2991, 0.4631, 0.8413], ["O", 0.1445, 0.3937, 0.7219], ["Sc", 0.8765, 0.861, 0.5619], ["O", 0.5056, 0.7703, 0.5709], ["O", 0.2067, 0.9402, 0.8937], ["Hf", 0.8452, 0.0904, 0.8852], ["O", 0.1685, 0.6359, 0.772], ["Sc", 0.6467, 0.3437, 0.8999], ["Sc", 0.3417, 0.8188, 0.8998], ["O", 0.0317, 0.7441, 0.8357], ["O", 0.9305, 0.4956, 0.6878], ["O", 0.9811, 0.7889, 0.9538], ["Hf", 0.6328, 0.848, 0.6259], ["O", 0.8044, 0.79, 0.5058], ["O", 0.7003, 0.4943, 0.9475], ["O", 0.4878, 0.3022, 0.9494], ["O", 0.2446, 0.4761, 0.5671], ["O", 0.6094, 0.4198, 0.7456], ["O", 0.6753, 0.0702, 0.8518], ["O", 0.4574, 0.3987, 0.6767], ["O", 0.3584, 0.8745, 0.9819], ["O", 0.2612, 0.2297, 0.8801], ["O", 0.6835, 0.5056, 0.6642], ["O", 0.4951, 0.6161, 0.7694], ["O", 0.1225, 0.9244, 0.7679], ["Hf", 0.7766, 0.7719, 0.8203], ["O", 0.2709, 0.7957, 0.5129], ["Hf", 0.7667, 0.9129, 0.7199], ["O", 0.2146, 0.2785, 0.6396], ["O", 0.4803, 0.5096, 0.5975], ["Hf", 0.6338, 0.6329, 0.9061], ["Hf", 0.5246, 0.5604, 0.703], ["O", 0.2363, 0.7949, 0.6141], ["Hf", 0.4698, 0.7904, 0.7907], ["O", 0.1418, 0.5208, 0.6404], ["Hf", 0.0376, 0.3553, 0.6481], ["Hf", 0.084, 0.0995, 0.5567], ["Hf", 0.5916, 0.6073, 0.5561], ["Hf", 0.3628, 0.889, 0.5607], ["O", 0.4449, 0.9364, 0.6263], ["O", 0.1854, 0.7047, 0.9002], ["O", 0.6015, 0.7696, 0.8518], ["O", 0.2349, 0.0782, 0.9722], ["Sc", 0.6506, 0.9064, 0.903], ["O", 0.1226, 0.6176, 0.988], ["O", 0.9793, 0.4858, 0.518], ["O", 0.3997, 0.9924, 0.7966], ["O", 0.1266, 0.6297, 0.4807], ["O", 0.7239, 0.7017, 0.5927], ["O", 0.66, 0.9913, 0.6744], ["Sc", 0.7946, 0.3823, 0.7069], ["Hf", 0.0448, 0.8386, 0.8947], ["Hf", 0.0315, 0.7626, 0.7661], ["O", 0.7556, 0.9604, 0.5953], ["O", 0.3682, 0.8392, 0.7345], ["Hf", 0.9838, 0.0596, 0.7613], ["O", 0.78, 0.6113, 0.8599], ["O", 0.5346, 0.7315, 0.6712], ["Sc", 0.378, 0.376, 0.544], ["O", 0.9162, 0.1278, 0.8209], ["O", 0.813, 0.2801, 0.4987], ["O", 0.0422, 0.2296, 0.9499], ["O", 0.2218, 0.953, 0.6789], ["O", 0.9033, 0.2506, 0.6732], ["Hf", 0.1862, 0.6112, 0.841], ["O", 0.6321, 0.6351, 0.4808], ["Hf", 0.1587, 0.1181, 0.9163], ["O", 0.1529, 0.1561, 0.7628], ["O", 0.2732, 0.4553, 0.9507], ["O", 0.831, 0.8835, 0.8695], ["Hf", 0.4965, 0.0981, 0.8404]]}, "definitions": "The barrier for holes is the channel's valence edge less the insulator's, and that for electrons is the insulator's conduction edge less the channel's. By our own rule, the glass's valence edge passes over one filled level for every 20 anions, which in oxides usually puts it 0.2 to 0.7 eV under the highest, and with nitrogen can put it further. Its conduction edge passes over up to as many empty levels that are spread over fewer than ten atoms.", "run_times": ["r²SCAN and HSE06 on the channel's crystal in our DFT code (8 atoms): 26 s on 16 vCPUs (Intel Xeon).", "melt, quench and vibrations of the glass with PET-MAD, 6 runs (98 atoms): 1,134 to 1,281 s each on 4 vCPUs (Intel Xeon).", "r²SCAN relaxation of the glass in our DFT code, 6 runs (98 atoms): 154 to 332 s each on 16 vCPUs (AMD EPYC, Intel Xeon).", "levels of the glass in our DFT code, once with HSE06 and twice with dielectric-dependent PBE0, 6 runs (98 atoms): 350 to 711 s each on 16 vCPUs (AMD EPYC, Intel Xeon).", "melt and quench of the insulator on the channel with PET-MAD, 10 runs (216 atoms): 614 to 1,482 s each on 16 vCPUs (AMD EPYC, Intel Xeon).", "r²SCAN relaxation of the stack in our DFT code, 10 runs (216 atoms): 153 to 453 s each on 16 vCPUs (AMD EPYC, Intel Xeon)."]}